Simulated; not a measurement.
{"formula": "HfPdAg", "space_group": "I4mm", "property": "optical response and colour of a metal", "method": {"name": "r²SCAN", "program": "dft", "known_error": "In our tests on 21 metals, its reflectance near 633 nm missed the measured one by 4 percentage points in the median, but by 19 to 28 in copper, TiN and AuAl₂, and in an earlier test by 38 in VN."}, "notes": ["The spectrum is that of independent particles, without local fields or spin–orbit coupling. The free electrons' damping isn't calculated, but taken as 0.1 eV. The transitions between bands are smeared by 0.1 eV, and their lifetimes, which would smooth peaks and dips, are left out.", "A reflectance is a flat surface's at normal incidence, and the colour is that of its mirror reflection in daylight. They and ε are means over polarisations. The film is free-standing and has that mean ε, and the sunlight is AM1.5G. The sphere is far smaller than the wavelength, and a value for a range is a mean over photon energy. The dip is the lowest clear local minimum from 390 to 750 nm, and its place is only rough.", "r²SCAN puts the filled d bands of Ag too high, so any transitions from them begin too low, in a true metal by some tenths of an eV.", "The lowest plasmon is taken as the first energy at which ε₁ rises through zero with an ε₂ under 2, or under 5 if that zero is sharp. The strongest peak of energy loss can lie far higher. Over 8 eV ε₁ often grazes zero, so the plasmon can be many eV wide, and another zero could have counted. Its energy hasn't been tested against measurement."], "caution": "The crystal's structure or ground state is in some doubt; see the notes after the results.", "structure": {"cell": {"a": 3.47, "c": 8.749}, "sites": [["Hf", "2a", 0, 0, 0], ["Pd", "2a", 0, 0, 0.3471], ["Ag", "2a", 0, 0, 0.6752]], "relaxed_in": "r²SCAN", "starting_structure": "a calculated one, made by putting other elements into a structure from the Materials Project or the Crystallography Open Database and relaxing it with the learned potential PET-OMat"}, "values": {"unscreened_plasma_energy_of_free_electrons_eV": 4.38, "least_unscreened_plasma_energy_over_polarisations_eV": 3.93, "polarisation_of_plasmon_and_onset": "across c", "lowest_plasmon_eV": 11.41, "interband_onset_eV": 0.45, "reflectance_percent": {"450 nm": 41, "550 nm": 45, "633 nm": 41, "650 nm": 40}, "permittivity_at_633_nm": {"ε1": 11, "ε2": 13}, "dip_in_reflectance": {"wavelength_nm": 410, "reflectance_percent": 36}, "interband_ε2": {"0.5 eV": 2.0, "0.75 eV": 7.2, "1 eV": 15, "1.25 eV": 19, "1.5 eV": 12, "2 eV": 14, "3 eV": 9.4, "5 eV": 14}, "colour_CIELAB": {"L*": 72, "a*": -4, "b*": 3, "C*": 5}, "sunlight_absorbed_by_an_opaque_piece_percent": 54, "daylight_through_a_10_nm_film_percent": 27, "width_of_hyperbolic_range_eV": 0.0, "absorption_of_a_small_sphere_in_water_um2_per_um3": {"400 to 700 nm": 13, "700 to 1350 nm": 7.0}, "mean_interband_ε2_from_800_to_2500_nm": 12}, "ground_state": {"method": "r²SCAN", "program": "dft", "energy_above_hull_meV_per_atom": 15, "magnetic_order": "none"}, "notes_on_the_results": {"notes": ["The free electrons' plasma energy is 4.38 eV (4.6 across c and 3.9 along c). The plasmon is given for light polarised across c, where the crystal conducts best. That polarisation's ε₁ first rises through zero at 0.85 eV, but with an ε₂ of 13 that is too damped to count as a plasmon. The lowest zero that is sharp, or has little loss, is the plasmon at 11.41 eV.", "Up to 8 eV, the mean ε₂ of the transitions between bands has local peaks of 21 at 1.2 eV, 17 at 2.2 eV, 16 at 3.6 eV and 15 at 5.2 eV. For light polarised across c, the ε₂ of the transitions between bands first reaches 1 at 0.45 eV. A clear window, in which it stays under 1 just above the plasmon, is looked for only where the plasmon lies under 5 eV.", "At 633 nm, by axis, ε is 7.5 + 11i across c and 19 + 18i along c. Depending on the polarisation, it reflects 38% across c and 48% along c, a contrast of 10 points.", "Between 0.5 and 5 eV, a small sphere of it in water absorbs with its most prominent peak at 2.88 eV, where its cross-section for each volume is 19 μm² per μm³ and ε is 0.48 + 11i for the polarisation that absorbs most. By 5 eV that cross-section has risen further, to 35. The sphere's plasmon needs ε₁ near −3.5 and a small ε₂.", "From 4.93 eV to 5.26 eV, ε₁ is negative for one polarisation and positive for another, and that is the widest of several such stretches. But to count as hyperbolic it has to be larger in size than ε₂ in both, and no such range is 0.05 eV wide. Within that stretch it comes nearest at 5.19 eV, where ε is −1.6 + 13i across c and 2.0 + 17i along c.", "The remaining notes are on the crystal's structure and ground state.", "The crystal lies 15 meV per atom above another structure of this formula, one from OQMD in space group Cmcm."]}, "run_times": {"this_property": ["r²SCAN single point with independent-particle optics (3 atoms, 1,125 k-points, 27 empty bands): 3.0 min on 4 vCPUs (AMD EPYC)."]}}